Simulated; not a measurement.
{"formula": "Zr2AlSe", "space_group": "Cmcm", "property": "relaxed structure and formation energy", "method": {"name": "r²SCAN", "program": "dft", "known_error": "On compounds other than oxides and halides in our tests, it missed measured formation enthalpies by 0.06 eV per atom and volumes by 1.6% on average. Its competing phases and elements may have used any of our builds. Put on one zero, their energies agreed within 0.13 meV per atom in nine of ten, but about one magnetic run in fifty ended in another state."}, "notes": ["A learned potential took the relaxation's first steps, and DFT finished it. No distortion of lower symmetry was looked for, except any that an order of spins or orbitals brings, so the crystal may be unstable against one.", "The hull is built from a list of measured and predicted phases of these elements, in the same method. Most of those were relaxed by a learned potential and then loosely by DFT, which in a few left the potential's cell as it was.", "In our tests the cohesive energies of 22 transition metals missed by 0.4 eV per atom on average, and a compound carries its elements' errors in proportion.", "The states at the Fermi level are averaged over about 0.1 eV.", "A label such as Zr1 counts that element's sites, in the structure's order.", "The formation energy is relative to ω-Zr (lower in r²SCAN than its usual form), fcc Al and trigonal Se.", "Our list of phases has no other structure of this formula, so none was compared."], "values": {"formation_energy_eV_per_atom": -1.031, "energy_above_hull_meV_per_atom": 17, "cohesive_energy_eV_per_atom": 5.41, "band_gap_eV": 0.0, "states_at_fermi_level_per_eV_per_atom": 0.43, "unenhanced_sommerfeld_coefficient_mJ_per_K2_per_mol_of_atoms": 1.01, "density_g_per_cm3": 5.97, "volume_Å3_per_atom": 20.07, "magnetic_order": "none", "dimensions_of_bonding": 3, "is_polar": false, "nearest_neighbours_Å": {"Al–Al": 2.54, "Zr–Se": 2.79}, "neighbours": {"Zr1": "1 Se at 2.79 Å, 6 Al (4 at 2.80 and 2 at 3.04 Å) and 8 Zr (4 at 3.38, 2 at 3.71 and 2 at 3.74 Å)", "Zr2": "5 Se (4 at 2.80 and 1 at 3.04 Å), 1 Al at 2.81 Å and 6 Zr (4 at 3.38 and 2 at 3.74 Å)", "Al": "2 Al at 2.54 Å (100° apart) and 7 Zr (4 at 2.80, 1 at 2.81 and 2 at 3.04 Å)", "Se": "6 Zr (1 at 2.79, 4 at 2.80 and 1 at 3.04 Å) [SeZr₆ octahedron, angles 75 to 105°]"}, "lowest_mixture_of_other_formulas": [{"formula": "ZrSe", "space_group": "P-6m2", "share_of_atoms": 0.5, "formation_energy_eV_per_atom": -1.554, "structure_is_from": "the Materials Project"}, {"formula": "Zr6Al7", "space_group": "R-3m", "share_of_atoms": 0.325, "formation_energy_eV_per_atom": -0.558, "structure_is_by_analogy": true}, {"formula": "Zr4Al3", "space_group": "P6/mmm", "share_of_atoms": 0.175, "formation_energy_eV_per_atom": -0.512, "structure_is_from": "the Materials Project"}], "energy_above_that_mixture_meV_per_atom": 17}, "structure": {"cell": {"a": 3.741, "b": 22.08, "c": 3.887}, "sites": [["Zr", "4c", 0, 0.0716, 0.25], ["Zr", "4c", 0, 0.3358, 0.25], ["Al", "4c", 0, 0.4629, 0.25], ["Se", "4c", 0, 0.1979, 0.25]], "relaxed_in": "r²SCAN", "before_relaxation": {"source": "a guess, made by putting other elements into another crystal's structure, and relaxing or resizing it with learned potentials", "space_group": "Cmcm", "cell": {"a": 3.766, "b": 21.832, "c": 3.902}, "sites": [["Zr", "4c", 0, 0.0708, 0.25], ["Zr", "4c", 0, 0.3334, 0.25], ["Al", "4c", 0, 0.461, 0.25], ["Se", "4c", 0, 0.1974, 0.25]]}}, "notes_on_the_results": {"notes": ["Through its 1 Se, Zr1 shares corners with 5 Zr (Zr–Se–Zr 75 to 180°). Through its 5 Se, Zr2 shares edges with 8 Zr, and corners with 9 Zr (Zr–Se–Zr 75 to 180°). That count leaves out Al.", "The relaxed crystal is itself among the listed phases, one built by analogy with a form of Tm₂AlSe.", "No lower state came from starting with parallel spins."]}, "run_times": {"relaxation_and_ground_state": ["The learned potential PET-MAD, first guess at the structure, which DFT may not use (8 atoms): 15 s on 4 vCPUs (AMD EPYC).", "r²SCAN single point, 5 runs (8 atoms): from 8 s (200 k-points, light settings) to 18 s (640 k-points) on 4 vCPUs (AMD EPYC), summing to 72 s.", "r²SCAN relaxation, 2 runs (8 atoms): 9 s (240 k-points, 6 steps) and 12 s (640 k-points, 5 steps) on 16 vCPUs (AMD EPYC).", "r²SCAN single point with band energies (8 atoms, 384 k-points, bands at 280 k-points): 8 s on 16 vCPUs (AMD EPYC).", "Together these used 14 vCPU-minutes."]}}